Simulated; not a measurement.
{"formula": "KGe5Br11", "space_group": "C2/m", "property": "orbital make-up of the electronic states", "method": {"name": "r²SCAN+rVV10, with Löwdin's projections of the states", "program": "our DFT code", "known_error": "In our tests on 61 crystals, our DFT code and VASP agreed within 0.05 eV on a centre and 1 point on a share nine times in ten, but another choice of orbitals often changes a share by 10 to 60% of itself, and typically moves a centre by 0.1 eV, or by 0.3 for an early metal's d and 0.7 for a metal's p."}, "notes": ["Our DFT code projects the states on free atoms' orbitals, made orthogonal by Löwdin's method, and our own script averages over energy, so counts and shares are approximate.", "A shell's centre is the mean energy of the middle 80% of its filled states, over all its element's atoms, and its marks are the means around their 10% and 90% points. Its count includes its share of the bonds, so a formally empty shell has one too.", "Energies are from the valence-band top, and states are counted down to −17 eV. A shell may have gaps between its marks, so its centre is a mean and needn't be a level. Weight in a distant band can pull a mark far out, and the centre too.", "The shares of the highest filled and the lowest empty state are means over any states that are degenerate with them. Those within 0.3 eV can differ, since a flatter band nearby can outweigh that state.", "The rest of the states lies in shells that aren't named, such as most elements' outer s, or in no orbital, as between the atoms. Most metals' empty p shells aren't projected on, so their neighbours' counts and shares take in part of that weight.", "These states are calculated without spin–orbit coupling, which would split Br 4p.", "The remaining notes are on the crystal's structure and ground state.", "The gap of a halide in r²SCAN+rVV10 is typically 25 to 35% too narrow, by our tests."], "caution": "The crystal's structure or ground state is in some doubt; see the notes after the results.", "structure": {"cell": {"a": 9.734, "b": 14.373, "c": 8.2, "beta": 108.81}, "sites": [["K", "2a", 0, 0, 0], ["Ge", "2b", 0, 0.5, 0], ["Ge", "8j", 0.2174, 0.1509, 0.6639], ["Br", "2c", 0, 0, 0.5], ["Br", "4i", 0.3907, 0, 0.6392], ["Br", "8j", 0.082, 0.2256, 0.3], ["Br", "8j", 0.2146, 0.3726, 0.0033]], "relaxed_in": "r²SCAN+rVV10", "starting_structure": "a calculated one from the Alexandria database"}, "values": {"filled_shells": {"K 3p": {"electrons_per_atom": 6.0, "centre_eV": -13.25, "lower_mark_eV": -13.3, "upper_mark_eV": -13.2}, "Ge 4s": {"electrons_per_atom": 2.0, "centre_eV": -6.33, "lower_mark_eV": -9.2, "upper_mark_eV": -0.5}, "Ge 4p": {"electrons_per_atom": 1.6, "centre_eV": null, "lower_mark_eV": null, "upper_mark_eV": -1.9}, "Br 4p": {"electrons_per_atom": 5.3, "centre_eV": -2.35, "lower_mark_eV": -4.5, "upper_mark_eV": -0.8}}, "shares_within_0.3_eV_of_the_valence_band_top_percent": {"Br 4p": 72, "Ge 4s": 25, "Ge 4p": 2, "the rest": 1}, "shares_within_0.3_eV_of_the_conduction_band_bottom_percent": {"Ge 4p": 76, "Br 4p": 13, "Ge 4s": 1, "the rest": 10}, "shares_of_the_highest_filled_state_percent": {"Br 4p": 72, "Ge 4s": 25, "Ge 4p": 2, "the rest": 1}, "shares_of_the_lowest_empty_state_percent": {"Ge 4p": 80, "Br 4p": 9, "the rest": 11}}, "ground_state": {"method": "r²SCAN+rVV10", "program": "our DFT code", "energy_above_hull_meV_per_atom": 82, "magnetic_order": "none"}, "notes_on_the_results": {"notes": ["Part of Ge 4p lies far down, among the s bands, which pull its lower mark down to −14.0 eV, and can pull its centre too, which comes out at −4.36 eV, so neither is given as a value.", "The highest energy at which K 3p holds most of the states is −13.18 eV, and the next band begins 5.00 eV above that.", "The remaining notes are on the crystal's structure and ground state.", "The crystal's strongest bonds, judged by their lengths, formed layers before its relaxation, and now form a three-dimensional network."]}, "run_times": {"this_property": ["Our DFT code, r²SCAN+rVV10 single point with density of states (17 atoms, 4×4×4 k-mesh, 7×7×7 k-mesh for the density of states): 97 s on 16 vCPUs (Intel Xeon)."]}}